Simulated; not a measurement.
{"material": "amorphous As₂₉Ge₂₇Te₄₄", "family": "selector and phase-change alloys", "design": {"base": "Te", "second": "As", "second_percent": 29, "third": "Ge", "third_percent": 27, "fourth": null, "fourth_percent": 0}, "nominal_atomic_percent": {"As": 29.0, "Ge": 27.0, "Te": 44.0}, "method": "One cell of this glass, which learned potentials quenched from the melt and DFT then relaxed. One cell's values scatter about the glass's. The melts were cooled under a load, which was chosen to bring six trial glasses near their measured densities. So fast a quench leaves more disorder than a real glass has, and the composition may really crystallise or unmix. VASP then calculated the cells in r²SCAN+rVV10 at one k-point, without spin. A cell counts as relaxed if no force is over 0.15 eV/Å. A learned potential proposes how the ions follow a strain or a field, and directions in which it slides are pinned. That can leave one cell's modulus a fifth too high. The moduli are Voigt's averages, an upper bound. Neighbours are counted within 0.4 Å of the sum of their covalent radii but not across four-membered rings, and their means are over the atoms. The mean bond length averages each kind of bond's median. The formation energy is from the elements' crystals and molecules, whose runs had their own cutoff and k-meshes, with no correction. The electrons' responses are plain r²SCAN's. The spectrum is of independent electrons on a finer mesh, with the empty bands raised by HSE06's shift. Tauc's line is fitted where α is 100,000 to 400,000 per cm. The index is at 1550 nm, from that spectrum alone. The index leaves out the defects' absorption, below the Tauc gap or under 0.25 eV in r²SCAN. A nearly gapless cell's index can be a fifth from the others'.", "check_against_measurements": {"summary": "Against measurements on chalcogenide films and glasses, this method's mean error, and its root-mean-square error in a change, were: density 3% low and 4% (32 cases, and 1 with no value); Young's modulus 14% low and 20% (32 cases); index 7% high and 11% (18 cases); dielectric constant κ 4% high and 24% (8 cases, and 2 with no value); Tauc gap 22% low and 29% (27 cases). Over amorphous materials of all sorts, they were 1% high and 2% for 50 bond lengths, and 1% high and 13% for 53 coordination numbers. Between like materials the Tauc gap did no better than predicting no change. There were too few cases to judge dielectric constant κ. No formation energy or thermal conductivity was compared.", "properties": {"density": {"bar": "met", "least_change_taken_as_resolved": "10%"}, "Young's modulus": {"bar": "missed, with an error in a change of 20%, against a bar of 13% and 44% for predicting no change", "least_change_taken_as_resolved": "22%"}, "refractive index": {"bar": "missed, with an error in a change of 11%, against a bar of 3.5% and 22% for predicting no change", "least_change_taken_as_resolved": "13%"}, "mean bond length": {"bar": "missed, with an error in a change of 2.7% among films, against a bar of 2% and 22% for predicting no change", "least_change_taken_as_resolved": "4%"}, "mean coordination number": {"bar": "missed, with an error in a change of 13% (15% among films), against a bar of 10% and 69% for predicting no change", "least_change_taken_as_resolved": "17%"}}, "failed": {"Tauc gap, between like materials": "an error in a change of 29%, against a bar of 9% and 24% for predicting no change"}}, "atoms_in_the_cell": {"As": 28, "Ge": 26, "Te": 43}, "density_g_per_cm3": 5.247, "youngs_modulus_gpa": 26.014, "mean_coordination": 2.845, "mean_bond_length_angstrom": 2.598, "formation_energy_ev_per_atom": 0.071, "bulk_modulus_gpa": 18.741, "shear_modulus_gpa": 10.252, "failures": [], "structure_from_the_learned_potential": {"cubic_cell_side_angstrom": 14.395, "positions_angstrom": {"As": [[11.926, 4.723, 12.635], [5.42, 5.892, 10.943], [1.684, 5.85, 3.193], [0.107, 11.401, 5.891], [3.359, 9.235, 4.385], [7.651, 2.956, 9.494], [5.435, 11.023, 6.538], [12.797, 9.688, 1.229], [13.102, 12.031, 3.942], [2.232, 5.385, 13.608], [5.479, 5.426, 0.973], [13.389, 7.174, 9.694], [4.798, 4.726, 7.464], [11.441, 7.139, 2.915], [4.703, 13.288, 5.751], [2.49, 7.79, 14.061], [12.83, 9.68, 6.579], [2.776, 6.079, 6.962], [3.123, 10.122, 6.717], [13.103, 7.234, 1.047], [3.965, 4.179, 9.714], [13.101, 0.836, 6.254], [12.8, 1.588, 10.001], [5.776, 9.588, 4.519], [10.664, 6.353, 6.67], [8.453, 0.34, 7.114], [0.538, 9.968, 2.556], [0.809, 2.041, 9.605]], "Ge": [[4.626, 4.954, 13.071], [7.565, 13.781, 9.225], [3.11, 4.838, 1.483], [3.414, 6.777, 4.671], [6.327, 9.753, 9.976], [8.146, 11.334, 9.505], [13.832, 13.237, 7.419], [1.109, 11.344, 0.595], [9.153, 12.41, 1.133], [10.075, 12.938, 6.759], [6.45, 10.383, 0.217], [8.654, 4.705, 4.161], [13.164, 1.164, 12.385], [5.862, 11.219, 2.69], [11.675, 13.258, 1.206], [12.466, 6.185, 4.965], [11.67, 13.729, 4.958], [5.442, 2.349, 10.354], [6.996, 14.116, 5.205], [9.415, 8.18, 12.505], [11.4, 9.983, 9.096], [3.782, 8.096, 7.944], [1.589, 3.098, 5.194], [1.058, 7.714, 1.696], [5.054, 3.089, 4.068], [7.7, 4.82, 11.087]], "Te": [[14.036, 3.359, 13.448], [6.666, 8.561, 12.276], [13.719, 10.493, 13.292], [3.365, 2.339, 2.203], [7.292, 1.835, 3.643], [8.893, 1.03, 10.767], [11.67, 3.947, 10.094], [10.902, 4.565, 2.34], [8.443, 3.791, 13.37], [4.03, 2.385, 6.42], [5.028, 14.315, 9.489], [11.693, 12.73, 8.912], [4.726, 7.92, 1.151], [0.635, 13.91, 0.938], [4.123, 11.028, 10.03], [10.982, 0.29, 13.463], [11.412, 9.991, 4.252], [12.907, 7.193, 12.328], [1.4, 13.929, 8.968], [1.25, 5.871, 10.081], [4.383, 13.589, 13.914], [8.984, 9.779, 1.091], [9.698, 3.928, 6.501], [5.781, 5.626, 4.254], [6.4, 7.902, 8.088], [14.085, 9.702, 9.645], [3.347, 11.026, 13.652], [3.995, 12.987, 3.281], [4.769, 2.328, 12.879], [9.897, 10.92, 11.361], [2.868, 8.287, 10.391], [8.136, 12.226, 3.687], [0.775, 0.546, 4.684], [0.855, 13.995, 12.523], [10.872, 0.754, 2.967], [9.425, 6.563, 10.264], [14.391, 7.621, 5.992], [12.956, 3.768, 4.194], [8.837, 6.179, 0.263], [8.986, 7.412, 4.951], [0.257, 3.56, 7.515], [8.902, 10.603, 7.091], [7.135, 12.961, 13.673]]}}, "structure_relaxed_by_dft": {"cubic_cell_side_angstrom": 14.419, "positions_angstrom": {"As": [[11.927, 4.807, 12.711], [5.36, 5.927, 10.908], [1.819, 5.994, 3.234], [0.043, 11.396, 5.941], [3.449, 9.314, 4.409], [7.563, 2.958, 9.505], [5.409, 11.143, 6.618], [12.869, 9.661, 1.165], [13.061, 12.066, 3.978], [2.16, 5.529, 13.681], [5.539, 5.445, 0.856], [13.117, 7.106, 9.596], [4.897, 4.76, 7.488], [11.508, 7.084, 2.767], [4.684, 13.373, 5.817], [2.551, 7.901, 14.143], [12.798, 9.633, 6.567], [2.904, 6.123, 6.894], [3.094, 10.182, 6.722], [13.3, 7.217, 1.002], [3.893, 4.195, 9.668], [13.196, 0.864, 6.278], [12.713, 1.564, 10.113], [5.859, 9.728, 4.61], [10.843, 5.96, 6.604], [8.422, 0.407, 7.159], [0.467, 10.029, 2.645], [0.686, 2.08, 9.827]], "Ge": [[4.514, 5.037, 13.034], [7.539, 13.827, 9.244], [3.15, 4.968, 1.47], [3.6, 6.865, 4.67], [6.407, 9.73, 10.057], [8.162, 11.398, 9.533], [13.817, 13.252, 7.478], [1.161, 11.558, 0.812], [9.251, 12.197, 1.193], [10.068, 13.045, 6.772], [6.384, 10.421, 0.233], [8.769, 4.569, 4.023], [13.072, 1.133, 12.496], [5.88, 11.311, 2.737], [11.713, 13.198, 1.229], [12.572, 6.045, 4.797], [11.667, 13.83, 4.979], [5.334, 2.35, 10.366], [6.996, 14.145, 5.227], [9.488, 8.226, 12.496], [11.347, 9.938, 9.075], [3.829, 8.144, 7.9], [1.515, 3.106, 4.673], [1.146, 7.829, 1.764], [5.12, 3.158, 4.124], [7.625, 4.81, 11.148]], "Te": [[13.979, 3.352, 13.492], [6.76, 8.496, 12.324], [13.962, 10.684, 13.39], [3.188, 2.47, 2.371], [7.249, 1.766, 3.529], [8.863, 1.08, 10.76], [11.549, 3.913, 10.24], [10.905, 4.586, 2.031], [8.298, 3.718, 13.455], [4.059, 2.512, 6.438], [4.971, 14.313, 9.512], [11.679, 12.701, 8.938], [4.841, 7.94, 1.18], [0.7, 14.172, 1.018], [4.075, 10.869, 10.206], [10.892, 0.215, 13.522], [11.355, 10.048, 4.301], [13.122, 7.193, 12.26], [1.351, 14.051, 9.015], [0.843, 5.599, 9.831], [4.67, 13.683, 14.05], [8.803, 9.608, 1.233], [9.908, 3.539, 6.212], [5.938, 5.685, 4.188], [6.459, 7.955, 8.133], [14.025, 9.611, 9.552], [3.345, 11.278, 13.751], [4.024, 13.095, 3.333], [4.532, 2.42, 12.862], [9.923, 10.847, 11.41], [2.846, 8.324, 10.313], [8.194, 12.242, 3.742], [0.903, 0.438, 4.777], [0.817, 14.081, 12.619], [10.773, 0.675, 2.911], [9.437, 6.503, 10.32], [14.409, 7.603, 5.902], [13.189, 3.644, 3.978], [8.956, 6.061, 0.347], [9.16, 7.201, 5.024], [0.309, 3.741, 7.777], [8.843, 10.722, 7.062], [7.397, 13.011, 13.763]]}}, "run_times": ["melt and quench on a learned NEP in LAMMPS, and an anneal on PET-MAD-S 1.6, 6 runs (97 to 103 atoms): 1,050 to 1,149 s each on 4 vCPUs (AMD EPYC).", "r²SCAN+rVV10 relaxation in VASP, 6 runs (97 to 103 atoms): 511 to 1,363 s each on 16 vCPUs (AMD EPYC).", "r²SCAN response to a field in VASP, 4 runs (97 to 103 atoms): 2,114 to 4,054 s each on 16 vCPUs (AMD EPYC).", "r²SCAN+rVV10 force constants in VASP, 4 runs (97 to 103 atoms): 483 to 816 s each on 16 vCPUs (AMD EPYC, Intel Xeon).", "r²SCAN+rVV10 elastic constants in VASP, 6 runs (97 to 103 atoms): 776 to 1,310 s each on 16 vCPUs (AMD EPYC, Intel Xeon).", "HSE06 levels in VASP, 4 runs (97 to 103 atoms): 196 to 278 s each on 16 vCPUs (AMD EPYC).", "r²SCAN optical spectrum in VASP, 4 runs (97 to 103 atoms): 390 to 652 s each on 16 vCPUs (AMD EPYC, Intel Xeon)."]}